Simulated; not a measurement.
{"series": "RuCl4* + Al* → RuCl3* + AlCl* on RuAl(100)", "what_changes": "the layer that covers the face", "about": "These values are gathered from the members' own records, and the series may have further members that aren't given here. A pair of members is compared in the methods that have both. The methods disagree on it if two put it in opposite orders, each by more than any stated margin, and it's otherwise too close to tell if one is within that margin. Signs are counted likewise. A percentage is null where the mean size is within the margin. Agreement between methods doesn't show that they're right.", "quantities": [{"quantity": "the top above the reactants, in eV", "methods_and_checks": ["Plane-wave PAW DFT. rev-vdW-DF2 made the structures and vibrations, from starts that learned potentials proposed, and r²SCAN+rVV10, optB88-vdW and RPBE are single points on those structures. optB88-vdW is close kin to rev-vdW-DF2, so their agreement shows little. RPBE has no dispersion, so it binds large fragments too weakly, to the slab and to each other. A star marks what is adsorbed. Energies are electronic, with no zero-point energy unless they say so. PET-MAD ran with D3 dispersion. A covered cell keeps its whole layer, and no barrier to getting through that is counted. Against 15 barriers of small molecules on Ru, Rh, Ir and NiAl, derived from measurements (three are those of functionals that match molecular beams, one of them RPBE), the mean absolute error was 0.41 eV (46% of the mean size) in rev-vdW-DF2, 0.50 (55%) in r²SCAN+rVV10, 0.35 (39%) in optB88-vdW and 0.16 (18%) in RPBE. On average rev-vdW-DF2 put the 7 from the gas 0.56 eV (77%) too low, the 5 splittings on the surface 0.29 eV (31%) too low and the 3 recombinations 0.28 eV (22%) too high. In rev-vdW-DF2, 29 differences between them of over 0.2 eV (0.87 on average) were 58% off, and 86% had the right sign. So rev-vdW-DF2 missed our pass mark (0.2 eV and 25%, with differences under 50% off and 85% right in sign). RPBE met it. Trends between faces are barely tested. No measured case had a halogen, a precursor or a large ligand, or was on Mo or a silicide. That check is of clean faces. Among spectators only two values were checked, water's binding among O on Ru and CO's barrier to burning among O on Rh (with 0.44 of a layer, against the measured 0.5), and the mean absolute error was 0.18 eV (20% of the mean size) in rev-vdW-DF2, 0.33 (37%) in r²SCAN+rVV10, 0.18 (21%) in optB88-vdW and 0.27 (30%) in RPBE. These are too few for a pass."], "members": [{"member": "none", "rev-vdW-DF2": 0.4, "r²SCAN+rVV10": 0.53, "optB88-vdW": 0.37, "RPBE": 0.61}, {"member": "Al*, 16 in the cell, or 14.9 a nm²", "note": "On the lowest proposed path DFT couldn't converge this step's saddle, so the barrier is only an estimate, which may be too high or too low. Its own record lists doubts.", "rev-vdW-DF2": 0.72, "r²SCAN+rVV10": 1.01, "optB88-vdW": 0.69, "RPBE": 0.68}], "agreement": {"margin": 0.05, "all methods but RPBE": {"on_each_member's_sign": {"agree": 2, "disagree": 0}, "on_each_pair's_order": {"agree": 1, "disagree": 0}}, "all methods": {"on_each_member's_sign": {"agree": 2, "disagree": 0}, "on_each_pair's_order": {"agree": 1, "disagree": 0}}, "r²SCAN+rVV10 against rev-vdW-DF2": {"on_each_member's_sign": {"agree": 2, "disagree": 0}, "on_each_pair's_order": {"agree": 1, "disagree": 0}, "mean_difference": 0.21, "mean_absolute_difference_as_percent_of_the_mean_size": 37.5, "mean_absolute_difference_in_changes_between_members_as_percent_of_their_mean_size": 50.0}, "optB88-vdW against rev-vdW-DF2": {"on_each_member's_sign": {"agree": 2, "disagree": 0}, "on_each_pair's_order": {"agree": 1, "disagree": 0}, "mean_difference": -0.03, "mean_absolute_difference_as_percent_of_the_mean_size": 5.4, "mean_absolute_difference_in_changes_between_members_as_percent_of_their_mean_size": 0.0}, "RPBE against rev-vdW-DF2": {"on_each_member's_sign": {"agree": 2, "disagree": 0}, "on_each_pair's_order": {"agree": 1, "disagree": 0}, "mean_difference": 0.085, "mean_absolute_difference_as_percent_of_the_mean_size": 22.3, "mean_absolute_difference_in_changes_between_members_as_percent_of_their_mean_size": 78.1}}}]}